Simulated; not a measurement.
{"formula": "ScVO4", "space_group": "P2/c", "property": "band gap", "method": {"name": "HSE06, without phonons or spin–orbit coupling, but for the values that name the coupling", "program": "dft", "known_error": "In our tests on 25 oxides of early transition metals to which it gave 2 to 4 eV, HSE06 missed the measured gap, mostly an edge of absorption, by 0.4 eV on average, and was usually too wide."}, "notes": ["HSE06's band edges were sought on its k-mesh, at points where the ground state's bands lie at or near their edges, and where its own levels pointed to a narrower gap. So a place that symmetry doesn't fix is usually taken from those bands, and is only rough.", "Coordinates of k are in the reciprocal axes of the conventional cell."], "values": {"band_gap_eV": 3.38, "gap_type": "indirect", "valence_top_at": "Γ", "conduction_bottom_at": "near k = (0.31, 0.5, 0.24)", "least_direct_gap_eV": 3.55, "least_direct_gap_at": "zone-boundary point k = (0, 0.5, 0)", "band_gap_with_spin_orbit_eV": 3.38}, "measured": ["Measured on ScVO4 (I41/amd): optical gap 3.49 eV (77 K, lowest band of the luminescence excitation spectrum)."], "structure": {"cell": {"a": 4.75, "b": 5.249, "c": 4.947, "beta": 96.97}, "sites": [["Sc", "2e", 0, 0.2473, 0.25], ["V", "2f", 0.5, 0.6972, 0.25], ["O", "4g", 0.2512, 0.0971, 0.5981], ["O", "4g", 0.2653, 0.4215, -0.0023]], "relaxed_in": "r²SCAN", "starting_structure": "a calculated one from the Open Quantum Materials Database"}, "ground_state": {"method": "r²SCAN", "program": "dft", "energy_above_hull_meV_per_atom": 57, "band_gap_eV": 2.22, "magnetic_order": "none"}, "notes_on_the_results": {"notes": ["Spin–orbit coupling doesn't change the gap in r²SCAN on this structure, and so is taken not to change HSE06's.", "The remaining notes are on the crystal's structure and ground state.", "The crystal lies 57 meV per atom above another structure of this formula, a measured one (COD 4501809) in space group I4_1/amd."]}, "run_times": {"this_property": ["HSE06 single point with band energies (12 atoms, 90 k-points, bands at 10 k-points): 22 s on 16 vCPUs (AMD EPYC).", "r²SCAN+SOC single point with band energies (12 atoms, 90 k-points, with a search for the band edges over many further k-points): 14 s on 16 vCPUs (AMD EPYC).", "Together these used 9.6 vCPU-minutes.", "Of these, the runs added for a study of the band edges with spin–orbit coupling (methods run: r²SCAN+SOC) used 3.7 vCPU-minutes.", "A calculation may also rest on runs that weren't added for it."]}}